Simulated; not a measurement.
{"formula": "Ba3Ga2Sn7", "space_group": "P2/m", "property": "Mössbauer parameters", "of": {"nucleus": "119Sn"}, "method": {"name": "r²SCAN", "program": "dft", "known_error": "In our tests its isomer shifts missed 27 measured ones by 0.12 mm/s on average, and its splittings were typically a quarter off, and too large for tin(II)."}, "notes": ["The parameters are for atoms at rest. Velocities are for the γ ray of 23.87 keV. The splitting has the sign of eQVzz, for the excited level's tabulated quadrupole moment Q of −132 mb (Stone, IAEA, INDC(NDS)-0833, 2021). A site's number counts its element's sites in the structure's order.", "The isomer shift is against CaSnO₃ or SnO₂, from the density at the nucleus by a straight line that is fitted to the measured shifts of 27 sites. How well it ranks similar crystals hasn't been tested.", "Spin–orbit coupling is left out, which can move the gradients at and beside Sn. In our tests it moved some heavy elements' by next to nothing, and Bi's in Bi₂Se₃ by over half.", "The remaining notes are on the crystal's structure and ground state.", "r²SCAN puts grey tin, the reference for Sn, about 0.1 eV per atom too far below white tin, the metal (against the real difference in Mehl et al., arXiv:2010.07168). So a metal's formation energy can be about 0.1 eV too high for each Sn atom, as our fit to measured intermetallics also finds, with a wide scatter. That changes its energy above the hull only where elemental Sn is a competing phase."], "values": {"sites": {"Sn1": {"isomer_shift_mm_per_s": 2.93, "quadrupole_splitting_mm_per_s": -1.46, "Vzz_1e21_V_per_m2": 17.6, "asymmetry": 0.02, "Vzz_axis": "at 45° to its shortest bond (to Sn)"}, "Sn2": {"isomer_shift_mm_per_s": 2.1, "quadrupole_splitting_mm_per_s": 1.58, "Vzz_1e21_V_per_m2": -18.1, "asymmetry": 0.56, "Vzz_axis": "along b"}, "Sn3": {"isomer_shift_mm_per_s": 2.53, "quadrupole_splitting_mm_per_s": 1.38, "Vzz_1e21_V_per_m2": -15.9, "asymmetry": 0.52, "Vzz_axis": "at 61° to its shortest bond (to Ga)"}, "Sn4": {"isomer_shift_mm_per_s": 2.54, "quadrupole_splitting_mm_per_s": 1.39, "Vzz_1e21_V_per_m2": -16.2, "asymmetry": 0.46, "Vzz_axis": "at 61° to its shortest bond (to Ga)"}}, "mean_isomer_shift_mm_per_s": 2.47}, "structure": {"cell": {"a": 4.975, "b": 5.025, "c": 14.884, "beta": 99.49}, "sites": [["Ba", "1a", 0, 0, 0], ["Ba", "2n", 0.318, 0.5, 0.636], ["Ga", "2m", 0.1319, 0, 0.2656], ["Sn", "1e", 0.5, 0.5, 0], ["Sn", "2m", 0.2252, 0, 0.45], ["Sn", "2m", 0.4147, 0, 0.8284], ["Sn", "2n", 0.0855, 0.5, 0.1699]], "relaxed_in": "r²SCAN", "starting_structure": "a calculated one from the Alexandria database"}, "ground_state": {"method": "r²SCAN", "program": "dft", "energy_above_hull_meV_per_atom": 119, "magnetic_order": "none"}, "notes_on_the_results": {"notes": ["By Löwdin's projections, Sn1's valence shell holds 1.62 s and 2.25 p electrons, of which the p orbital along the axis of Vzz holds 0.62 electrons, and the two across it 0.81 each on average; Sn2's valence shell holds 1.34 s and 2.77 p electrons, of which the p orbital along the axis of Vzz holds 1.12 electrons, and the two across it 0.82 each on average; Sn4's valence shell holds 1.49 s and 2.48 p electrons, of which the p orbital along the axis of Vzz holds 0.95 electrons, and the two across it 0.76 each on average. These counts move charge from anions to cations, so they compare only between sites with like neighbours, and to about 0.03 electron. In our tests such counts followed large changes of a gradient, but not always those of about 10%. In a few test crystals an s electron was worth about +3.6 mm/s of shift, and a p electron −0.4.", "The remaining notes are on the crystal's structure and ground state.", "The crystal's structure is within 0.1 Å of space group Cmmm."]}, "run_times": {"this_property": ["r²SCAN single point with electric field gradients, 2 runs (12 atoms): 11 s (270 k-points) and 17 s (572 k-points) on 16 vCPUs (AMD EPYC).", "r²SCAN single point (12 atoms, 270 k-points): 21 s on 16 vCPUs (AMD EPYC).", "Together these used 13 vCPU-minutes."]}}